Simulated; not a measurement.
{"formula": "Bi6FeTi4O18", "space_group": "Fmm2", "property": "a calculation that gave no result", "of": {"calculation": "small strains"}, "method": {"name": "small strains, for the crystal as relaxed in r²SCAN+U (U = 2.5 eV on Fe and 1.4 eV on Ti)", "program": "The DFT code for the ground state"}, "notes": ["The remaining notes are on the crystal's structure and ground state.", "The ground state's band edges weren't searched for again with spin–orbit coupling, so its gap with that may be too wide. The ground state's two gaps alone don't show whether spin–orbit coupling has inverted the bands.", "In our tests on oxides, the gap in r²SCAN with a U missed measured ones by 0.5 eV on average, and was about as often too wide as too narrow.", "With spin–orbit coupling a gap in r²SCAN+U is usually too narrow, unless the bands are inverted, so it needn't be nearer the real one than the gap without.", "r²SCAN+U can choose the wrong magnetic order, or give one to a crystal that really has none."], "structure": {"cell": {"a": 5.592, "b": 48.199, "c": 5.743}, "sites": [["Bi", "8c", 0, 0.0374, 0], ["Bi", "8c", 0, 0.1266, 0.0113], ["Bi", "8c", 0, 0.2244, 0.9596], ["Fe", "4a", 0, 0, 0.5762], ["Ti", "8c", 0, 0.083, 0.5701], ["Ti", "8c", 0, 0.1665, 0.5723], ["O", "8b", 0.25, 0.25, 0.2745], ["O", "8c", 0, 0.0433, 0.6343], ["O", "8c", 0, 0.1223, 0.6348], ["O", "8c", 0, 0.203, 0.6042], ["O", "8d", 0.2185, 0, 0.8826], ["O", "16e", 0.2412, 0.0827, 0.876], ["O", "16e", 0.242, 0.1597, 0.8646]], "relaxed_in": "r²SCAN+U (U = 2.5 eV on Fe and 1.4 eV on Ti)", "starting_structure": "a calculated one from the Materials Project"}, "ground_state": {"method": "r²SCAN+U", "program": "dft", "energy_above_hull_meV_per_atom": 49, "magnetic_order": "antiferromagnetic"}, "notes_on_the_results": {"notes": ["A strained cell's calculation didn't finish."]}, "run_times": {"this_calculation": ["r²SCAN+U relaxation in a fixed cell for the elastic constants, unfinished (58 atoms, 100 k-points, spin-polarised): 7.1 h on 16 vCPUs (Intel Xeon)."]}}